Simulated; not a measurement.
{"formula": "LaPdSb", "space_group": "P6_3/mmc", "property": "Bader charges", "method": {"name": "r²SCAN+rVV10, with Bader's analysis of the density", "program": "our DFT code", "known_error": "In our tests on over 100 crystals, our DFT code's and VASP's mean charges of an element differed by 0.01 e in the median, and by about 0.3 e at most, in perchlorates, where our DFT code's match a calculation with all the electrons."}, "notes": ["A Bader charge is not an oxidation state: in a salt it's usually smaller, and in an alloy it also counts how the atoms share the space.", "Our own script averages the atoms' charges, and gives any maximum of the density on a bond between two like atoms of a non-metal or metalloid to those atoms.", "Electrons between the atoms, as in an electride, count as an atom's unless the density has a maximum there.", "The values leave out spin–orbit coupling."], "structure": {"cell": {"a": 4.612, "c": 8.206}, "sites": [["La", "2a", 0, 0, 0], ["Pd", "2c", "1/3", "2/3", 0.25], ["Sb", "2d", "1/3", "2/3", 0.75]], "relaxed_in": "r²SCAN+rVV10", "starting_structure": "a calculated one from the Materials Project"}, "values": {"mean_charges_e": {"La": 1.62, "Pd": -0.83, "Sb": -0.79}, "mean_basin_volumes_Å3": {"La": 22.4, "Pd": 23.5, "Sb": 29.6}}, "ground_state": {"method": "r²SCAN+rVV10", "program": "our DFT code", "energy_above_hull_meV_per_atom": 0, "magnetic_order": "none"}, "run_times": {"this_property": ["Our DFT code, r²SCAN+rVV10 single point with Bader charges (6 atoms, 726 k-points): 14 s on 4 vCPUs (AMD EPYC)."]}}